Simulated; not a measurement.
{"formula": "ThAl", "space_group": "Cmcm", "property": "relaxed structure and formation energy", "method": {"name": "r²SCAN", "program": "our DFT code", "known_error": "On alloys and other crystals with few anions or none in our tests, it missed measured formation enthalpies by 0.05 eV per atom and volumes by 1.5% on average. Its competing phases and elements may have used one too. Put on one zero, their energies agreed within 0.13 meV per atom in nine of ten, but about one magnetic run in fifty ended in another state."}, "notes": ["A learned potential took the relaxation's first steps, and DFT finished it. No distortion of lower symmetry was looked for, except any that an order of spins or orbitals brings, so the crystal may be unstable against one.", "The values with spin–orbit coupling rest on a further run, with no atom moved and the spins started along c. All the others leave it out. In our tests on ThN and ThTe, the coupling raised the formation energy by 0.01 eV per atom in our DFT code, but by 0.06 and 0.03 in VASP.", "The hull is built from a list of measured and predicted phases of these elements, in the same method. Most of those were relaxed by a learned potential and then loosely by DFT, which in a few left the potential's cell as it was.", "In our tests the cohesive energies of Th to Cm missed by up to 1 eV per atom.", "The states at the Fermi level are averaged over about 0.1 eV.", "The formation energy is relative to fcc Th and fcc Al.", "The relaxed crystal is itself among the listed phases, one from the Materials Project.", "Thorium has no stable isotope, so this crystal is radioactive."], "caution": "Some of these results are doubtful; see the notes after them.", "structure": {"cell": {"a": 4.455, "b": 11.514, "c": 4.213}, "sites": [["Th", "4c", 0, 0.144, 0.25], ["Al", "4c", 0, 0.4306, 0.25]], "relaxed_in": "r²SCAN", "before_relaxation": {"source": "a calculated one from the Materials Project", "space_group": "Cmcm", "cell": {"a": 4.464, "b": 11.481, "c": 4.209}, "sites": [["Th", "4c", 0, 0.1443, 0.25], ["Al", "4c", 0, 0.4303, 0.25]]}}, "values": {"formation_energy_eV_per_atom": -0.365, "energy_above_hull_meV_per_atom": 14, "cohesive_energy_eV_per_atom": 5.13, "band_gap_eV": 0.0, "states_at_fermi_level_per_eV_per_atom": 0.61, "unenhanced_sommerfeld_coefficient_mJ_per_K2_per_mol_of_atoms": 1.44, "density_g_per_cm3": 7.96, "volume_Å3_per_atom": 27.02, "magnetic_order": "antiferromagnetic", "kind_of_order_is_decided_in_this_method": true, "net_moment_μB_per_formula_unit": 0.0, "formation_energy_with_spin_orbit_eV_per_atom": -0.381, "band_gap_with_spin_orbit_eV": 0.0, "states_at_fermi_level_with_spin_orbit_per_eV_per_atom": 0.67, "dimensions_of_bonding": 3, "is_polar": false, "nearest_neighbours_Å": {"Al–Al": 2.64, "Th–Al": 3.18}, "neighbours": {"Th": "7 Al (4 at 3.18, 1 at 3.30 and 2 at 3.32 Å) and 6 Th (4 at 3.92 and 2 at 3.93 Å)", "Al": "2 Al at 2.64 Å (106° apart) and 7 Th (4 at 3.18, 1 at 3.30 and 2 at 3.32 Å)"}, "lowest_mixture_of_other_formulas": [{"formula": "Th2Al", "space_group": "I4/mcm", "share_of_atoms": 0.5, "formation_energy_eV_per_atom": -0.256, "structure_is_from": "the Materials Project"}, {"formula": "ThAl2", "space_group": "P6/mmm", "share_of_atoms": 0.5, "formation_energy_eV_per_atom": -0.5, "structure_is_from": "the Materials Project"}], "energy_above_that_mixture_meV_per_atom": 14}, "measured": ["Measured: density 8.111 g/cm³ (X-ray density)."], "notes_on_the_results": {"notes": ["Another structure of this formula, one built by analogy with a form of ThGa, in space group Pnma, lies 5 meV per atom above the crystal, which counts as a tie, and has nearly the same volume.", "DFT often gives a metal weak moments that the real one lacks, so this one's may not be real."]}, "run_times": {"relaxation_and_ground_state": ["Our DFT code, r²SCAN single point, 12 runs: from 7 s (4 atoms, 400 k-points, light settings) to 54 s (4 atoms, 400 k-points, spin-polarised, light settings) on 4 vCPUs (AMD EPYC), summing to 4.4 min.", "Our DFT code, r²SCAN single point, 7 runs (spin-polarised): from 11 s (8 atoms, 240 k-points, light settings) to 36 s (16 atoms, 144 k-points, light settings) on 16 vCPUs (AMD EPYC), summing to 2.2 min.", "Our DFT code, r²SCAN relaxation, 7 runs: from 8 s (4 atoms, 420 k-points, spin-polarised, 2 steps) to 41 s (4 atoms, 1,944 k-points, spin-polarised, 5 steps) on 16 vCPUs (AMD EPYC), summing to 2.7 min.", "Our DFT code, r²SCAN relaxation (4 atoms, 420 k-points, 4 steps): 14 s on 4 vCPUs (AMD EPYC).", "Our DFT code, r²SCAN single point with band energies (8 atoms, 972 k-points, bands at 186 k-points, spin-polarised): 39 s on 16 vCPUs (AMD EPYC).", "Our DFT code, r²SCAN single point with density of states (8 atoms, 96 k-points, 768-point k-mesh for the density of states, spin-polarised): 14 s on 16 vCPUs (AMD EPYC).", "Our DFT code, r²SCAN+SOC single point with density of states (8 atoms, 96 k-points, 768-point k-mesh for the density of states): 1.8 min on 16 vCPUs (AMD EPYC).", "Together these used 2.3 vCPU-hours."]}}